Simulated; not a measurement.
{"formula": "Sr3Au4Zn2", "space_group": "C2/m", "property": "plasma frequency and Fermi velocity", "method": {"name": "r²SCAN", "program": "The DFT code and BoltzTraP2 26.3.1", "known_error": "In our tests on 28 metals, its plasma frequencies missed the measured ones by 13% in the median and were mostly too high, most of all in the magnets Fe and FeSn, at 1.7 and 2.6 times the measured."}, "notes": ["BoltzTraP2 interpolated the bands from 2017 irreducible k-points. The sums over the Fermi surface are at 300 K, without spin–orbit coupling. The plasma frequency is Drude's, unscreened. All electrons are taken to have one mean free path λ, which isn't calculated. Correlations that make electrons heavier are left out."], "structure": {"cell": {"a": 11.284, "b": 4.622, "c": 9.022, "beta": 110.29}, "sites": [["Sr", "2a", 0, 0, 0], ["Sr", "4i", 0.3629, 0, 0.31], ["Au", "4i", 0.0971, 0, 0.4156], ["Au", "4i", 0.2818, 0, 0.9258], ["Zn", "4i", 0.3359, 0, 0.6666]], "relaxed_in": "r²SCAN", "starting_structure": "a calculated one from the Alexandria database"}, "values": {"plasma_frequency_eV": 4.2, "rms_fermi_velocity_1e5_m_per_s": 5.99, "resistivity_times_mean_free_path_1e-16_ohm_m2": 18.1, "lowest_plasma_frequency_eV": 3.29, "highest_plasma_frequency_eV": 5.02, "resistivity_times_mean_free_path_along_best_axis_1e-16_ohm_m2": 13.4, "resistivity_times_mean_free_path_along_worst_axis_1e-16_ohm_m2": 25.4}, "ground_state": {"method": "r²SCAN", "program": "dft", "energy_above_hull_meV_per_atom": 0, "magnetic_order": "none"}, "notes_on_the_results": {"notes": ["The plasma frequency is 5.02 eV along b, 4.12 at 9° from c and 3.29 at 9° from the normal to the bc plane, with a root mean square of 4.20. On their own k-mesh, these sums have 0.46 states per eV and atom at the Fermi level.", "The resistivity times λ is 13.4 × 10⁻¹⁶ Ω m² along b, 19.2 at 5° from c and 25.4 at 5° from the normal to the bc plane, with a harmonic mean of 18.1."]}, "run_times": {"this_property": ["r²SCAN single point with band energies, 8 runs (9 atoms, 240 k-points): from 10 s (bands at 112 k-points) to 31 s (bands at 1,009 k-points) on 16 vCPUs (AMD EPYC), summing to 3.1 min.", "BoltzTraP2, band interpolation and Boltzmann transport, 4 runs (9 atoms): from 5 s (5 bands, 112 irreducible k-points) to 19 s (6 bands, 2,017 irreducible k-points) on 4 vCPUs (AMD EPYC), summing to 40 s.", "Together these used 53 vCPU-minutes."]}}